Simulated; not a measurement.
{"formula": "LiHgSeI", "space_group": "Pmma", "property": "Bader charges", "method": {"name": "r²SCAN+rVV10, with Bader's analysis of the density", "program": "our DFT code", "known_error": "In our tests on over 100 crystals, our DFT code's and VASP's mean charges of an element differed by 0.01 e in the median, and by about 0.3 e at most, in perchlorates, where our DFT code's match a calculation with all the electrons."}, "notes": ["A Bader charge is not an oxidation state: in a salt it's usually smaller, and in an alloy it also counts how the atoms share the space.", "Our own script averages the atoms' charges, and gives any maximum of the density on a bond between two like atoms of a non-metal or metalloid to those atoms.", "The values leave out spin–orbit coupling.", "The remaining notes are on the crystal's structure and ground state.", "The gap in r²SCAN+rVV10 is typically 20 to 30% too narrow, by our tests.", "With spin–orbit coupling a gap in r²SCAN+rVV10 is usually too narrow, so it needn't be nearer the real one than the gap without."], "values": {"mean_charges_e": {"Li": 0.89, "Hg": 0.43, "Se": -0.61, "I": -0.71}, "mean_basin_volumes_Å3": {"Li": 4.1, "Hg": 26.7, "Se": 37.6, "I": 51.7}}, "structure": {"cell": {"a": 10.368, "b": 4.788, "c": 9.691}, "sites": [["Li", "4i", 0.0828, 0, 0.2749], ["Hg", "2b", 0, 0.5, 0], ["Hg", "2f", 0.25, 0.5, 0.7224], ["Se", "4j", 0.0102, 0.5, 0.7434], ["I", "2e", 0.25, 0, 0.038], ["I", "2e", 0.25, 0, 0.4918]], "relaxed_in": "r²SCAN+rVV10", "starting_structure": "a calculated one, made by putting other elements into a structure from the Materials Project or the Crystallography Open Database and relaxing it with the learned potential PET-OMat"}, "ground_state": {"method": "r²SCAN+rVV10", "program": "our DFT code", "energy_above_hull_meV_per_atom": 20, "magnetic_order": "none"}, "run_times": {"this_property": ["Our DFT code, r²SCAN+rVV10 single point with Bader charges (16 atoms, 84 k-points): 21 s on 16 vCPUs (Intel Xeon)."]}}